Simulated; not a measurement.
{"formula": "TaSb3O8", "space_group": "Pc", "property": "Raman spectrum", "method": {"name": "harmonic modes at Γ, from force constants, Born charges and Raman tensors by perturbation theory in r²SCAN, with Placzek's formula for a powder's areas at 532 nm and 300 K, off resonance", "program": "The DFT code, with our own scripts for the modes, their symmetries and their areas", "known_error": "In our tests on 40 insulators, half of 110 measured Raman lines were met within 1.4%, and nine in ten within 7%; the line of largest area was the one that is measured strongest in 8 of 10 crystals (whose spectra we took from memory), and no efficiency was set against a measured one."}, "notes": ["Strongest means of largest area. Widths aren't calculated, and a narrow line may stand taller.", "Only a few kinds of bond are examined in naming a mode's motion, so it may also stretch others.", "Polar modes are given at their transverse frequencies, with only the Raman area that is scattered within about 15 cm⁻¹ of those. Their longitudinal and oblique waves scatter at other frequencies, and are left out of the lines, the total and the shares.", "Stability away from Γ wasn't calculated.", "The values leave out spin–orbit coupling.", "The remaining notes are on the crystal's structure and ground state.", "The gap in r²SCAN is typically 20 to 30% too narrow, by our tests."], "caution": "Some of these results are doubtful; see the notes after them.", "values": {"lines_allowed_by_symmetry": 69, "strongest_line_cm-1": 198, "strongest_line_percent_of_area": 16, "strongest_line_efficiency_1e-9_per_cm_per_sr": 350, "total_efficiency_1e-9_per_cm_per_sr": 2200, "lines": [{"frequency_cm-1": 48, "symmetry": "A″", "area_percent_of_strongest": null, "kinetic_energy_and_motion": "Sb 62%, Ta 24%"}, {"frequency_cm-1": 53, "symmetry": "A′", "area_percent_of_strongest": 14, "kinetic_energy_and_motion": "Sb 71%, O 16%"}, {"frequency_cm-1": 71, "symmetry": "A′", "area_percent_of_strongest": 57, "kinetic_energy_and_motion": "Sb 75%, Ta 19%"}, {"frequency_cm-1": 80, "symmetry": "A′", "area_percent_of_strongest": 21, "kinetic_energy_and_motion": "Sb 64%, Ta 23%"}, {"frequency_cm-1": 90, "symmetry": "A″", "area_percent_of_strongest": 13, "kinetic_energy_and_motion": "Sb 61%, O 21%, Ta 18%"}, {"frequency_cm-1": 93, "symmetry": "A″", "area_percent_of_strongest": 13, "kinetic_energy_and_motion": "Sb 63%, Ta 29%"}, {"frequency_cm-1": 103, "symmetry": "A″", "area_percent_of_strongest": "<1", "kinetic_energy_and_motion": "Sb 80%"}, {"frequency_cm-1": 109, "symmetry": "A′", "area_percent_of_strongest": 6, "kinetic_energy_and_motion": "Sb 58%, O 32%"}, {"frequency_cm-1": 112, "symmetry": "A″", "area_percent_of_strongest": 6, "kinetic_energy_and_motion": "O 81%"}, {"frequency_cm-1": 120, "symmetry": "A′", "area_percent_of_strongest": 4, "kinetic_energy_and_motion": "O 70%, Sb 23%"}, {"frequency_cm-1": 122, "symmetry": "A″", "area_percent_of_strongest": 2, "kinetic_energy_and_motion": "Ta 56%, Sb 33%"}, {"frequency_cm-1": 134, "symmetry": "A″", "area_percent_of_strongest": 6, "kinetic_energy_and_motion": "Sb 89%"}, {"frequency_cm-1": 143, "symmetry": "A′", "area_percent_of_strongest": 1, "kinetic_energy_and_motion": "O 39%, Sb 36%, Ta 25%"}, {"frequency_cm-1": 171, "symmetry": "A″", "area_percent_of_strongest": "<1", "kinetic_energy_and_motion": "Sb 66%, O 29%"}, {"frequency_cm-1": 181, "symmetry": "A′", "area_percent_of_strongest": 6, "kinetic_energy_and_motion": "Sb 62%, O 20%, Ta 17%"}, {"frequency_cm-1": 186, "symmetry": "A″", "area_percent_of_strongest": "<1", "kinetic_energy_and_motion": "Sb 47%, O 37%, Ta 16%"}, {"frequency_cm-1": 195, "symmetry": "A′", "area_percent_of_strongest": 78, "kinetic_energy_and_motion": "Sb 67%, Ta 21%"}, {"frequency_cm-1": 198, "symmetry": "A′", "area_percent_of_strongest": 100, "kinetic_energy_and_motion": "Sb 74%, O 17%"}, {"frequency_cm-1": 207, "symmetry": "A′", "area_percent_of_strongest": 4, "kinetic_energy_and_motion": "O 66%, Sb 18%, Ta 16%"}, {"frequency_cm-1": 208, "symmetry": "A″", "area_percent_of_strongest": 3, "kinetic_energy_and_motion": "O 60%, Sb 35%"}, {"frequency_cm-1": 211, "symmetry": "A″", "area_percent_of_strongest": 4, "kinetic_energy_and_motion": "O 72%, Sb 20%"}, {"frequency_cm-1": 226, "symmetry": "A′", "area_percent_of_strongest": 4, "kinetic_energy_and_motion": "O 58%, Ta 22%, Sb 20%"}, {"frequency_cm-1": 229, "symmetry": "A″", "area_percent_of_strongest": 4, "kinetic_energy_and_motion": "O 51%, Sb 38%"}, {"frequency_cm-1": 234, "symmetry": "A′", "area_percent_of_strongest": 11, "kinetic_energy_and_motion": "O 82%"}, {"frequency_cm-1": 244, "symmetry": "A″", "area_percent_of_strongest": 5, "kinetic_energy_and_motion": "O 49%, Sb 29%, Ta 22%"}, {"frequency_cm-1": 246, "symmetry": "A′", "area_percent_of_strongest": 6, "kinetic_energy_and_motion": "O 88%"}, {"frequency_cm-1": 248, "symmetry": "A″", "area_percent_of_strongest": 5, "kinetic_energy_and_motion": "O 58%, Sb 31%"}, {"frequency_cm-1": 256, "symmetry": "A″", "area_percent_of_strongest": 7, "kinetic_energy_and_motion": "O 59%, Sb 28%"}, {"frequency_cm-1": 260, "symmetry": "A′", "area_percent_of_strongest": 3, "kinetic_energy_and_motion": "O 71%, Sb 20%"}, {"frequency_cm-1": 264, "symmetry": "A′", "area_percent_of_strongest": 5, "kinetic_energy_and_motion": "O 75%, Sb 22%"}, {"frequency_cm-1": 271, "symmetry": "A′", "area_percent_of_strongest": 3, "kinetic_energy_and_motion": "O 53%, Sb 39%"}, {"frequency_cm-1": 279, "symmetry": "A″", "area_percent_of_strongest": "<1", "kinetic_energy_and_motion": "O 77%, Sb 22%"}, {"frequency_cm-1": 287, "symmetry": "A″", "area_percent_of_strongest": 1, "kinetic_energy_and_motion": "O 70%, Sb 22%"}, {"frequency_cm-1": 297, "symmetry": "A′", "area_percent_of_strongest": 3, "kinetic_energy_and_motion": "O 95%"}, {"frequency_cm-1": 310, "symmetry": "A″", "area_percent_of_strongest": 5, "kinetic_energy_and_motion": "O 67%, Sb 25%; stretches Sb–O"}, {"frequency_cm-1": 323, "symmetry": "A′", "area_percent_of_strongest": 6, "kinetic_energy_and_motion": "O 74%, Sb 18%; stretches Sb–O"}, {"frequency_cm-1": 329, "symmetry": "A″", "area_percent_of_strongest": 3, "kinetic_energy_and_motion": "O 89%"}, {"frequency_cm-1": 346, "symmetry": "A″", "area_percent_of_strongest": 3, "kinetic_energy_and_motion": "O 95%"}, {"frequency_cm-1": 347, "symmetry": "A′", "area_percent_of_strongest": 3, "kinetic_energy_and_motion": "O 77%, Sb 18%"}, {"frequency_cm-1": 370, "symmetry": "A″", "area_percent_of_strongest": 4, "kinetic_energy_and_motion": "O 76%, Sb 19%"}, {"frequency_cm-1": 371, "symmetry": "A′", "area_percent_of_strongest": 22, "kinetic_energy_and_motion": "O 71%, Sb 19%"}, {"frequency_cm-1": 387, "symmetry": "A′", "area_percent_of_strongest": 39, "kinetic_energy_and_motion": "O 85%"}, {"frequency_cm-1": 390, "symmetry": "A′", "area_percent_of_strongest": 34, "kinetic_energy_and_motion": "O 74%, Sb 21%"}, {"frequency_cm-1": 414, "symmetry": "A″", "area_percent_of_strongest": 1, "kinetic_energy_and_motion": "O 98%"}, {"frequency_cm-1": 420, "symmetry": "A′", "area_percent_of_strongest": 5, "kinetic_energy_and_motion": "O 99%"}, {"frequency_cm-1": 428, "symmetry": "A″", "area_percent_of_strongest": "<1", "kinetic_energy_and_motion": "O 98%"}, {"frequency_cm-1": 442, "symmetry": "A′", "area_percent_of_strongest": 1, "kinetic_energy_and_motion": "O 95%; stretches Sb–O"}, {"frequency_cm-1": 443, "symmetry": "A″", "area_percent_of_strongest": 1, "kinetic_energy_and_motion": "O 93%; stretches Sb–O"}, {"frequency_cm-1": 448, "symmetry": "A″", "area_percent_of_strongest": "<1", "kinetic_energy_and_motion": "O 96%; stretches Sb–O"}, {"frequency_cm-1": 456, "symmetry": "A′", "area_percent_of_strongest": 28, "kinetic_energy_and_motion": "O 97%; stretches Sb–O"}, {"frequency_cm-1": 469, "symmetry": "A′", "area_percent_of_strongest": 6, "kinetic_energy_and_motion": "O 98%; stretches Sb–O"}, {"frequency_cm-1": 486, "symmetry": "A″", "area_percent_of_strongest": 2, "kinetic_energy_and_motion": "O 87%; stretches Sb–O"}, {"frequency_cm-1": 493, "symmetry": "A″", "area_percent_of_strongest": "<1", "kinetic_energy_and_motion": "O 91%; stretches Sb–O"}, {"frequency_cm-1": 559, "symmetry": "A′", "area_percent_of_strongest": "<1", "kinetic_energy_and_motion": "O 96%; stretches Sb–O"}, {"frequency_cm-1": 600, "symmetry": "A″", "area_percent_of_strongest": 3, "kinetic_energy_and_motion": "O 95%; stretches Sb–O"}, {"frequency_cm-1": 606, "symmetry": "A′", "area_percent_of_strongest": 8, "kinetic_energy_and_motion": "O 96%; stretches Sb–O"}, {"frequency_cm-1": 630, "symmetry": "A″", "area_percent_of_strongest": 3, "kinetic_energy_and_motion": "O 96%; stretches Sb–O"}, {"frequency_cm-1": 633, "symmetry": "A′", "area_percent_of_strongest": 6, "kinetic_energy_and_motion": "O 97%; stretches Sb–O and Ta–O"}, {"frequency_cm-1": 634, "symmetry": "A″", "area_percent_of_strongest": 7, "kinetic_energy_and_motion": "O 98%; stretches Sb–O and Ta–O"}, {"frequency_cm-1": 640, "symmetry": "A′", "area_percent_of_strongest": 5, "kinetic_energy_and_motion": "O 98%; stretches Sb–O"}, {"frequency_cm-1": 671, "symmetry": "A″", "area_percent_of_strongest": 2, "kinetic_energy_and_motion": "O 97%; stretches Sb–O and Ta–O"}, {"frequency_cm-1": 671, "symmetry": "A′", "area_percent_of_strongest": 10, "kinetic_energy_and_motion": "O 97%; stretches Sb–O and Ta–O"}, {"frequency_cm-1": 686, "symmetry": "A′", "area_percent_of_strongest": 2, "kinetic_energy_and_motion": "O 96%; stretches Sb–O and Ta–O"}, {"frequency_cm-1": 689, "symmetry": "A″", "area_percent_of_strongest": 2, "kinetic_energy_and_motion": "O 97%; stretches Sb–O"}, {"frequency_cm-1": 700, "symmetry": "A″", "area_percent_of_strongest": "<1", "kinetic_energy_and_motion": "O 95%; stretches Sb–O"}, {"frequency_cm-1": 739, "symmetry": "A′", "area_percent_of_strongest": 6, "kinetic_energy_and_motion": "O 99%; stretches Sb–O"}, {"frequency_cm-1": 750, "symmetry": "A″", "area_percent_of_strongest": "<1", "kinetic_energy_and_motion": "O 94%; stretches Sb–O"}, {"frequency_cm-1": 879, "symmetry": "A″", "area_percent_of_strongest": "<1", "kinetic_energy_and_motion": "O 100%; stretches Ta–O and Sb–O"}, {"frequency_cm-1": 880, "symmetry": "A′", "area_percent_of_strongest": 4, "kinetic_energy_and_motion": "O 100%; stretches Ta–O and Sb–O"}], "optical_modes_by_where_symmetry_allows_them": {"Raman and infrared": "34A′ + 35A″"}, "mean_electronic_permittivity": 5.02}, "structure": {"cell": {"a": 4.896, "b": 5.506, "c": 12.825, "beta": 112.31}, "sites": [["Ta", "2a", 0, 0.1194, 0], ["Sb", "2a", 0.2938, 0.2239, 0.7512], ["Sb", "2a", 0.5074, 0.381, 0.5032], ["Sb", "2a", 0.7044, 0.2715, 0.2521], ["O", "2a", 0.1712, 0.3921, 0.9554], ["O", "2a", 0.2373, 0.1096, 0.4521], ["O", "2a", 0.3241, 0.0977, 0.1602], ["O", "2a", 0.4965, 0.4011, 0.6617], ["O", "2a", 0.5094, 0.4302, 0.3482], ["O", "2a", 0.6852, 0.0706, 0.8498], ["O", "2a", 0.7634, 0.3321, 0.0568], ["O", "2a", 0.8492, 0.1673, 0.5596]], "relaxed_in": "r²SCAN", "starting_structure": "a calculated one from the Materials Project"}, "ground_state": {"method": "r²SCAN", "program": "dft", "energy_above_hull_meV_per_atom": 0, "magnetic_order": "none"}, "notes_on_the_results": {"notes": ["Its lines under 50 cm⁻¹ aren't counted among the strongest, in the shares or in the efficiencies. They lie close to the laser's own line, and their areas go nearly as the inverse square of an unsure frequency. As calculated, and in percent of the strongest line above 50 cm⁻¹, the area is 38 at 48 cm⁻¹.", "The line at 195 cm⁻¹ is 78% as strong as the strongest, so the calculation's error could make them change places.", "In the vibration at 198 cm⁻¹, with the largest move of an atom taken as 0.1 Å, the first-order changes of length include −0.02 to +0.04 Å for Ta–O (1.91 to 2.07 Å long, and changing most at 1.97) and −0.02 to +0.07 Å for Sb–O (1.94 to 2.30 Å long, and changing most at 2.28).", "For the three strongest lines above 50 cm⁻¹, the sites with at least 15% of the kinetic energy are: Sb3 (41%) and Sb1 (26%) in the A′ line at 198 cm⁻¹; Sb1 (35%), Ta (21%) and Sb3 (20%) in the A′ line at 195 cm⁻¹; Sb3 (43%), Sb1 (25%) and Ta (19%) in the A′ line at 71 cm⁻¹. An element's sites are numbered in the structure's order.", "The remaining notes are on the crystal's structure and ground state.", "An estimate puts this formula's other structure higher. It rests on a stored DFT result in the DFT code's r²SCAN+D4, shifted by a fit to the scale of the DFT code's r²SCAN. Only the shift depends on a structure that a learned potential relaxed."]}, "run_times": {"this_property": ["r²SCAN DFPT Γ-point phonons, permittivity and Born charges with their ground state (24 atoms, 32 k-points, further k-points of its own for the field's response): 95 s on 16 vCPUs (Intel Xeon).", "r²SCAN DFPT Raman tensors and χ⁽²⁾ with their ground state (24 atoms, 24 k-points, 40-point k-mesh for the density and further k-points of its own for the field's response): 4.0 min on 16 vCPUs (Intel Xeon).", "Together these used 89 vCPU-minutes."]}}